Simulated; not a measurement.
{"material": "monolayer SnSe on NiSi₂(110)", "family": "contacts to monolayer semiconductors", "design": {"channel": "SnSe", "contact": "NiSi2", "face": "(110)"}, "system": "monolayer SnSe on NiSi₂(110)", "channel": "SnSe", "contact": "NiSi₂", "contact_structure": "fluorite", "contact_face": "(110)", "method": "One unstrained sheet on a slab of the contact, relaxed in r²SCAN+rVV10 by our DFT code, with 0.1 eV of Gaussian smearing, from a structure that the learned potential PET-MAD had chosen and relaxed. The free sheet's HSE06 band edges, with spin–orbit shifts from r²SCAN in VASP, are placed by the electrostatic potential at the sheet's innermost atoms. The values are the cells' weighted mean.", "check_against_measurements": {"summary": "Against published spectra of 18 monolayers on clean conductors (such as those of Bruix et al.), hole barriers were 0.20 eV off (root mean square, and 0.64 at worst), and the change from one channel to another 0.13 eV off, while three monolayer transistors' electron barriers (Xing et al. and Liu et al.) were 0.16 to 0.63 eV under the calculated ones. The change from one contact to another is much less sure: in those spectra it was 0.23 eV off, no better than predicting no change (0.20), and in devices, mostly of thicker flakes that were calculated as one sheet, it was 0.34 eV off against 0.42, a gain that rests on one laboratory's series, with only 5 of 14 large calculated changes measured at half their size or more. One more measured contact gave no result, as its relaxation didn't settle. A later comparison, with one spectrum each of MoSSe, WSSe, PtTe₂, phosphorene, arsenene and PbI₂ (such as that of Sakano et al.), was worse: their hole barriers were 0.38 eV off (0.73 for phosphorene), and a change of channel 0.41 eV, against 0.73 for predicting none. Beyond those, only the dichalcogenides of Mo and W, PtSe₂, InSe and GaSe were compared. The other properties, the metallic compounds and most of the other contacts weren't.", "properties": {"electron barrier": {"bar": "missed, with an error of 0.23 eV in a change of contact in spectra, against 0.20 for predicting no change, though it met the bar in devices and, over all the spectra, for a change of channel", "least_change_taken_as_resolved": "0.45 eV"}, "hole barrier": {"bar": "missed, with an error of 0.23 eV in a change of contact in spectra, against 0.20 for predicting no change, though it met the bar in devices and, over all the spectra, for a change of channel", "least_change_taken_as_resolved": "0.45 eV"}}, "failed": {"a barrier's change between two contacts, against spectra": "an error in a change of 0.23 eV, against a bar of 0.40 and 0.20 for predicting no change, though it beat that against devices"}}, "limits": "This is an ideal, clean and static contact to an undoped sheet, unlike a metal that is evaporated straight onto one. The free sheet's edges are moved rigidly, which leaves out the contact's screening of the gap and the mixing of their states. Barriers read from transistors can be far lower. Only pure Fe, Co and Ni have spin, and no charge density wave is looked for, though a contact's free top layer can relax into one. The sheet can shift one thin slab's work function by up to about 0.3 eV.", "caution": "Some of these results are doubtful; see the notes after them.", "definitions": "The electron barrier is the sheet's conduction edge less the Fermi level, and the hole barrier the Fermi level less its valence edge. The spacing is between the two facing planes of atoms. The work of separation parts the two without letting either relax.", "free_sheet": {"structure": "puckered", "lattice_A": [4.163, 4.5], "ionisation_energy_eV": 4.752, "electron_affinity_eV": 3.206}, "values": {"electron_barrier_eV": 0.913, "hole_barrier_eV": 0.632, "work_function_of_slab_underside_eV": 4.962, "vacuum_level_change_on_adding_sheet_eV": -0.606, "rigid_work_of_separation_J_per_m2": 0.722, "spacing_between_outer_planes_A": 2.762}, "cells": [{"contact_thickness": "5 planes", "contact_strains": [0.0253, 0.0061], "area_A2": 168.62, "weight": 0.5, "values": {"electron_barrier_eV": 0.932, "hole_barrier_eV": 0.613, "work_function_of_slab_underside_eV": 5.016, "vacuum_level_change_on_adding_sheet_eV": -0.63, "rigid_work_of_separation_J_per_m2": 0.738, "spacing_between_outer_planes_A": 2.742}, "largest_force_eV_per_A": 0.032, "structure_from_learned_potential": {"cell_A": [[12.489, 4.5, 0.0], [0.0, 13.501, 0.0], [0.0, 0.0, 27.61]], "symbols": ["Sn", "Sn", "Se", "Se", "Sn", "Sn", "Se", "Se", "Sn", "Sn", "Se", "Se", "Sn", "Sn", "Se", "Se", "Sn", "Sn", "Se", "Se", "Sn", "Sn", "Se", "Se", "Sn", "Sn", "Se", "Se", "Sn", "Sn", "Se", "Se", "Sn", "Sn", "Se", "Se", "Si", "Si", "Si", "Si", "Si", "Si", "Si", "Si", "Si", "Si", "Si", "Si", "Si", "Si", "Si", "Si", "Ni", "Ni", "Ni", "Ni", "Ni", "Ni", "Ni", "Ni", "Si", "Si", "Si", "Si", "Si", "Si", "Si", "Si", "Si", "Si", "Si", "Si", "Si", "Si", "Si", "Si", "Ni", "Ni", "Ni", "Ni", "Ni", "Ni", "Ni", "Ni", "Si", "Si", "Si", "Si", "Si", "Si", "Si", "Si", "Si", "Si", "Si", "Si", "Si", "Si", "Si", "Si", "Ni", "Ni", "Ni", "Ni", "Ni", "Ni", "Ni", "Ni", "Si", "Si", "Si", "Si", "Si", "Si", "Si", "Si", "Si", "Si", "Si", "Si", "Si", "Si", "Si", "Si", "Ni", "Ni", "Ni", "Ni", "Ni", "Ni", "Ni", "Ni", "Si", "Si", "Si", "Si", "Si", "Si", "Si", "Si", "Si", "Si", "Si", "Si", "Si", "Si", "Si", "Si", "Ni", "Ni", "Ni", "Ni", "Ni", "Ni", "Ni", "Ni"], "positions_A": [[10.002, 15.625, 17.506], [12.21, 17.703, 20.566], [10.124, 15.841, 20.296], [12.223, 18.109, 17.853], [10.183, 19.973, 17.502], [12.231, 22.301, 20.522], [10.135, 20.465, 20.241], [12.277, 22.575, 17.798], [10.191, 24.494, 17.375], [12.185, 26.76, 20.241], [10.119, 24.865, 20.131], [12.124, 27.116, 17.502], [14.295, 20.04, 17.64], [16.37, 22.262, 20.592], [14.31, 20.38, 20.376], [16.408, 22.489, 17.854], [14.399, 24.337, 17.284], [16.368, 26.756, 20.462], [14.302, 24.931, 20.004], [16.327, 27.053, 17.762], [14.276, 28.975, 17.431], [16.358, 31.206, 20.482], [14.274, 29.352, 20.235], [16.351, 31.646, 17.798], [18.444, 20.016, 17.631], [20.55, 22.236, 20.61], [18.447, 20.402, 20.387], [20.573, 22.555, 17.885], [18.471, 24.411, 17.481], [20.524, 26.793, 20.295], [18.462, 24.9, 20.223], [20.514, 27.078, 17.516], [18.336, 28.852, 17.256], [20.509, 31.213, 20.466], [18.432, 29.375, 19.985], [20.511, 31.654, 17.802], [9.325, 6.691, 14.629], [6.215, 2.225, 14.69], [9.318, 13.45, 14.615], [6.196, 8.946, 14.571], [3.098, 4.441, 14.613], [-0.038, -0.037, 14.659], [3.071, 11.237, 14.637], [-0.083, 6.702, 14.595], [4.741, 6.796, 14.652], [1.603, 2.299, 14.694], [4.711, 13.543, 14.617], [1.606, 9.039, 14.581], [10.97, 9.034, 14.615], [7.843, 4.521, 14.649], [10.989, 15.828, 14.618], [7.892, 11.318, 14.593], [5.47, 4.508, 14.524], [2.334, 13.507, 14.521], [5.49, 11.247, 14.644], [2.318, 6.74, 14.648], [11.711, 6.753, 14.53], [8.597, 15.738, 14.538], [11.712, 13.502, 14.591], [8.576, 8.997, 14.589], [0.0, 3.375, 12.755], [9.367, 3.375, 12.755], [0.0, 10.126, 12.755], [9.367, 10.126, 12.755], [6.245, 5.625, 12.755], [3.122, 1.125, 12.755], [6.245, 12.376, 12.755], [3.122, 7.875, 12.755], [7.806, 7.875, 12.755], [4.684, 3.375, 12.755], [7.806, 14.626, 12.755], [4.684, 10.126, 12.755], [1.561, 5.625, 12.755], [10.928, 5.625, 12.755], [1.561, 12.376, 12.755], [10.928, 12.376, 12.755], [8.586, 5.625, 12.636], [5.464, 14.626, 12.636], [8.586, 12.376, 12.636], [5.464, 7.875, 12.636], [2.342, 3.375, 12.636], [11.709, 16.876, 12.636], [2.342, 10.126, 12.636], [11.709, 10.126, 12.636], [3.122, 4.5, 10.813], [0.0, 13.501, 10.813], [3.122, 11.251, 10.813], [0.0, 6.75, 10.813], [9.367, 6.75, 10.813], [6.245, 15.751, 10.813], [9.367, 13.501, 10.813], [6.245, 9.0, 10.813], [10.928, 9.0, 10.813], [7.806, 4.5, 10.813], [10.928, 15.751, 10.813], [7.806, 11.251, 10.813], [4.684, 6.75, 10.813], [1.561, 2.25, 10.813], [4.684, 13.501, 10.813], [1.561, 9.0, 10.813], [11.709, 6.75, 10.831], [8.586, 15.751, 10.831], [11.709, 13.501, 10.831], [8.586, 9.0, 10.831], [5.464, 4.5, 10.831], [2.342, 13.501, 10.831], [5.464, 11.251, 10.831], [2.342, 6.75, 10.831], [6.245, 5.625, 8.898], [3.122, 1.125, 8.898], [6.245, 12.376, 8.898], [3.122, 7.875, 8.898], [0.0, 3.375, 8.898], [9.367, 16.876, 8.898], [0.0, 10.126, 8.898], [9.367, 10.126, 8.898], [1.561, 5.625, 8.898], [10.928, 5.625, 8.898], [1.561, 12.376, 8.898], [10.928, 12.376, 8.898], [7.806, 7.875, 8.898], [4.684, 3.375, 8.898], [7.806, 14.626, 8.898], [4.684, 10.126, 8.898], [2.342, 3.375, 8.988], [11.709, 16.876, 8.988], [2.342, 10.126, 8.988], [11.709, 10.126, 8.988], [8.586, 5.625, 8.988], [5.464, 14.626, 8.988], [8.586, 12.376, 8.988], [5.464, 7.875, 8.988], [9.367, 6.75, 7.0], [6.245, 2.25, 7.0], [9.367, 13.501, 7.0], [6.245, 9.0, 7.0], [3.122, 4.5, 7.0], [0.0, 13.501, 7.0], [3.122, 11.251, 7.0], [0.0, 6.75, 7.0], [4.684, 6.75, 7.0], [1.561, 2.25, 7.0], [4.684, 13.501, 7.0], [1.561, 9.0, 7.0], [10.928, 9.0, 7.0], [7.806, 4.5, 7.0], [10.928, 15.751, 7.0], [7.806, 11.251, 7.0], [5.464, 4.5, 7.118], [2.342, 13.501, 7.118], [5.464, 11.251, 7.118], [2.342, 6.75, 7.118], [11.709, 6.75, 7.118], [8.586, 15.751, 7.118], [11.709, 13.501, 7.118], [8.586, 9.0, 7.118]]}, "structure_after_dft": {"cell_A": [[12.489, 4.5, 0.0], [0.0, 13.501, 0.0], [0.0, 0.0, 27.61]], "symbols": ["Sn", "Sn", "Se", "Se", "Sn", "Sn", "Se", "Se", "Sn", "Sn", "Se", "Se", "Sn", "Sn", "Se", "Se", "Sn", "Sn", "Se", "Se", "Sn", "Sn", "Se", "Se", "Sn", "Sn", "Se", "Se", "Sn", "Sn", "Se", "Se", "Sn", "Sn", "Se", "Se", "Si", "Si", "Si", "Si", "Si", "Si", "Si", "Si", "Si", "Si", "Si", "Si", "Si", "Si", "Si", "Si", "Ni", "Ni", "Ni", "Ni", "Ni", "Ni", "Ni", "Ni", "Si", "Si", "Si", "Si", "Si", "Si", "Si", "Si", "Si", "Si", "Si", "Si", "Si", "Si", "Si", "Si", "Ni", "Ni", "Ni", "Ni", "Ni", "Ni", "Ni", "Ni", "Si", "Si", "Si", "Si", "Si", "Si", "Si", "Si", "Si", "Si", "Si", "Si", "Si", "Si", "Si", "Si", "Ni", "Ni", "Ni", "Ni", "Ni", "Ni", "Ni", "Ni", "Si", "Si", "Si", "Si", "Si", "Si", "Si", "Si", "Si", "Si", "Si", "Si", "Si", "Si", "Si", "Si", "Ni", "Ni", "Ni", "Ni", "Ni", "Ni", "Ni", "Ni", "Si", "Si", "Si", "Si", "Si", "Si", "Si", "Si", "Si", "Si", "Si", "Si", "Si", "Si", "Si", "Si", "Ni", "Ni", "Ni", "Ni", "Ni", "Ni", "Ni", "Ni"], "positions_A": [[9.969, 15.624, 17.432], [12.242, 17.702, 20.497], [10.155, 15.882, 20.182], [12.267, 18.091, 17.785], [10.239, 19.956, 17.448], [12.238, 22.312, 20.442], [10.128, 20.456, 20.153], [12.295, 22.536, 17.729], [10.177, 24.471, 17.094], [12.144, 26.713, 20.087], [10.126, 24.842, 19.932], [12.091, 27.153, 17.332], [14.3, 20.084, 17.577], [16.381, 22.262, 20.501], [14.322, 20.396, 20.306], [16.432, 22.453, 17.768], [14.414, 24.27, 17.193], [16.345, 26.748, 20.396], [14.259, 24.919, 19.852], [16.311, 27.06, 17.72], [14.261, 29.01, 17.361], [16.389, 31.188, 20.396], [14.301, 29.369, 20.185], [16.365, 31.677, 17.702], [18.449, 20.018, 17.547], [20.575, 22.257, 20.5], [18.473, 20.433, 20.283], [20.59, 22.59, 17.779], [18.502, 24.493, 17.441], [20.538, 26.789, 20.179], [18.472, 24.914, 20.177], [20.497, 27.027, 17.365], [18.293, 28.84, 17.175], [20.541, 31.141, 20.39], [18.446, 29.346, 19.873], [20.497, 31.664, 17.746], [9.305, 6.708, 14.621], [6.228, 2.224, 14.668], [9.32, 13.461, 14.619], [6.182, 8.953, 14.601], [3.097, 4.445, 14.627], [-0.03, -0.038, 14.667], [3.086, 11.231, 14.638], [-0.083, 6.728, 14.619], [4.725, 6.796, 14.658], [1.586, 2.285, 14.672], [4.722, 13.535, 14.642], [1.618, 9.019, 14.611], [10.964, 9.02, 14.62], [7.84, 4.533, 14.669], [10.996, 15.82, 14.61], [7.895, 11.309, 14.628], [5.466, 4.509, 14.554], [2.346, 13.498, 14.553], [5.485, 11.253, 14.623], [2.319, 6.734, 14.632], [11.694, 6.75, 14.56], [8.61, 15.747, 14.567], [11.707, 13.518, 14.616], [8.57, 8.998, 14.62], [0.0, 3.375, 12.769], [9.367, 3.375, 12.769], [0.0, 10.126, 12.769], [9.367, 10.126, 12.769], [6.245, 5.625, 12.769], [3.122, 1.125, 12.769], [6.245, 12.376, 12.769], [3.122, 7.875, 12.769], [7.806, 7.875, 12.769], [4.684, 3.375, 12.769], [7.806, 14.626, 12.769], [4.684, 10.126, 12.769], [1.561, 5.625, 12.769], [10.928, 5.625, 12.769], [1.561, 12.376, 12.769], [10.928, 12.376, 12.769], [8.586, 5.625, 12.675], [5.464, 14.626, 12.675], [8.586, 12.376, 12.675], [5.464, 7.875, 12.675], [2.342, 3.375, 12.675], [11.709, 16.876, 12.675], [2.342, 10.126, 12.675], [11.709, 10.126, 12.675], [3.122, 4.5, 10.846], [0.0, 13.501, 10.846], [3.122, 11.251, 10.846], [0.0, 6.75, 10.846], [9.367, 6.75, 10.846], [6.245, 15.751, 10.846], [9.367, 13.501, 10.846], [6.245, 9.0, 10.846], [10.928, 9.0, 10.846], [7.806, 4.5, 10.846], [10.928, 15.751, 10.846], [7.806, 11.251, 10.846], [4.684, 6.75, 10.846], [1.561, 2.25, 10.846], [4.684, 13.501, 10.846], [1.561, 9.0, 10.846], [11.709, 6.75, 10.848], [8.586, 15.751, 10.848], [11.709, 13.501, 10.848], [8.586, 9.0, 10.848], [5.464, 4.5, 10.848], [2.342, 13.501, 10.848], [5.464, 11.251, 10.848], [2.342, 6.75, 10.848], [6.245, 5.625, 8.929], [3.122, 1.125, 8.929], [6.245, 12.376, 8.929], [3.122, 7.875, 8.929], [0.0, 3.375, 8.929], [9.367, 16.876, 8.929], [0.0, 10.126, 8.929], [9.367, 10.126, 8.929], [1.561, 5.625, 8.929], [10.928, 5.625, 8.929], [1.561, 12.376, 8.929], [10.928, 12.376, 8.929], [7.806, 7.875, 8.929], [4.684, 3.375, 8.929], [7.806, 14.626, 8.929], [4.684, 10.126, 8.929], [2.342, 3.375, 9.019], [11.709, 16.876, 9.019], [2.342, 10.126, 9.019], [11.709, 10.126, 9.019], [8.586, 5.625, 9.019], [5.464, 14.626, 9.019], [8.586, 12.376, 9.019], [5.464, 7.875, 9.019], [9.367, 6.75, 7.065], [6.245, 2.25, 7.065], [9.367, 13.501, 7.065], [6.245, 9.0, 7.065], [3.122, 4.5, 7.065], [0.0, 13.501, 7.065], [3.122, 11.251, 7.065], [0.0, 6.75, 7.065], [4.684, 6.75, 7.065], [1.561, 2.25, 7.065], [4.684, 13.501, 7.065], [1.561, 9.0, 7.065], [10.928, 9.0, 7.065], [7.806, 4.5, 7.065], [10.928, 15.751, 7.065], [7.806, 11.251, 7.065], [5.464, 4.5, 7.144], [2.342, 13.501, 7.144], [5.464, 11.251, 7.144], [2.342, 6.75, 7.144], [11.709, 6.75, 7.144], [8.586, 15.751, 7.144], [11.709, 13.501, 7.144], [8.586, 9.0, 7.144]]}}, {"contact_thickness": "6 planes", "contact_strains": [0.0253, 0.0061], "area_A2": 168.62, "weight": 0.5, "values": {"electron_barrier_eV": 0.895, "hole_barrier_eV": 0.65, "work_function_of_slab_underside_eV": 4.909, "vacuum_level_change_on_adding_sheet_eV": -0.582, "rigid_work_of_separation_J_per_m2": 0.706, "spacing_between_outer_planes_A": 2.781}, "largest_force_eV_per_A": 0.022, "structure_from_learned_potential": {"cell_A": [[12.489, 4.5, 0.0], [0.0, 13.501, 0.0], [0.0, 0.0, 29.511]], "symbols": ["Sn", "Sn", "Se", "Se", "Sn", "Sn", "Se", "Se", "Sn", "Sn", "Se", "Se", "Sn", "Sn", "Se", "Se", "Sn", "Sn", "Se", "Se", "Sn", "Sn", "Se", "Se", "Sn", "Sn", "Se", "Se", "Sn", "Sn", "Se", "Se", "Sn", "Sn", "Se", "Se", "Si", "Si", "Si", "Si", "Si", "Si", "Si", "Si", "Si", "Si", "Si", "Si", "Si", "Si", "Si", "Si", "Ni", "Ni", "Ni", "Ni", "Ni", "Ni", "Ni", "Ni", "Si", "Si", "Si", "Si", "Si", "Si", "Si", "Si", "Si", "Si", "Si", "Si", "Si", "Si", "Si", "Si", "Ni", "Ni", "Ni", "Ni", "Ni", "Ni", "Ni", "Ni", "Si", "Si", "Si", "Si", "Si", "Si", "Si", "Si", "Si", "Si", "Si", "Si", "Si", "Si", "Si", "Si", "Ni", "Ni", "Ni", "Ni", "Ni", "Ni", "Ni", "Ni", "Si", "Si", "Si", "Si", "Si", "Si", "Si", "Si", "Si", "Si", "Si", "Si", "Si", "Si", "Si", "Si", "Ni", "Ni", "Ni", "Ni", "Ni", "Ni", "Ni", "Ni", "Si", "Si", "Si", "Si", "Si", "Si", "Si", "Si", "Si", "Si", "Si", "Si", "Si", "Si", "Si", "Si", "Ni", "Ni", "Ni", "Ni", "Ni", "Ni", "Ni", "Ni", "Si", "Si", "Si", "Si", "Si", "Si", "Si", "Si", "Si", "Si", "Si", "Si", "Si", "Si", "Si", "Si", "Ni", "Ni", "Ni", "Ni", "Ni", "Ni", "Ni", "Ni"], "positions_A": [[9.995, 15.632, 19.385], [12.211, 17.697, 22.468], [10.127, 15.835, 22.181], [12.23, 18.099, 19.759], [10.203, 19.972, 19.394], [12.247, 22.307, 22.413], [10.151, 20.473, 22.131], [12.292, 22.583, 19.688], [10.207, 24.504, 19.274], [12.193, 26.77, 22.1], [10.13, 24.868, 22.022], [12.123, 27.132, 19.357], [14.298, 20.033, 19.535], [16.378, 22.259, 22.485], [14.32, 20.378, 22.273], [16.424, 22.491, 19.747], [14.42, 24.327, 19.169], [16.38, 26.766, 22.344], [14.312, 24.942, 21.872], [16.335, 27.06, 19.647], [14.282, 28.997, 19.33], [16.364, 31.206, 22.369], [14.278, 29.346, 22.132], [16.355, 31.642, 19.687], [18.449, 20.019, 19.527], [20.56, 22.234, 22.511], [18.454, 20.4, 22.287], [20.586, 22.564, 19.79], [18.487, 24.416, 19.379], [20.539, 26.798, 22.161], [18.477, 24.908, 22.114], [20.528, 27.083, 19.375], [18.341, 28.854, 19.142], [20.516, 31.218, 22.351], [18.441, 29.373, 21.864], [20.517, 31.654, 19.688], [9.313, 6.677, 16.503], [6.211, 2.213, 16.564], [9.313, 13.437, 16.492], [6.184, 8.933, 16.448], [3.088, 4.43, 16.488], [-0.043, -0.048, 16.533], [3.071, 11.224, 16.512], [-0.087, 6.687, 16.47], [4.744, 6.807, 16.527], [1.609, 2.308, 16.568], [4.723, 13.554, 16.495], [1.617, 9.051, 16.459], [10.976, 9.046, 16.492], [7.85, 4.532, 16.526], [10.998, 15.839, 16.491], [7.896, 11.33, 16.467], [5.468, 4.508, 16.422], [2.338, 13.505, 16.42], [5.493, 11.246, 16.54], [2.316, 6.74, 16.548], [11.707, 6.753, 16.43], [8.602, 15.736, 16.437], [11.716, 13.501, 16.494], [8.572, 8.997, 16.493], [0.0, 3.375, 14.655], [9.367, 3.375, 14.655], [0.0, 10.126, 14.655], [9.367, 10.126, 14.655], [6.245, 5.625, 14.655], [3.122, 1.125, 14.655], [6.245, 12.376, 14.655], [3.122, 7.875, 14.655], [7.806, 7.875, 14.655], [4.684, 3.375, 14.655], [7.806, 14.626, 14.655], [4.684, 10.126, 14.655], [1.561, 5.625, 14.655], [10.928, 5.625, 14.655], [1.561, 12.376, 14.655], [10.928, 12.376, 14.655], [8.586, 5.625, 14.488], [5.464, 14.626, 14.488], [8.586, 12.376, 14.488], [5.464, 7.875, 14.488], [2.342, 3.375, 14.488], [11.709, 16.876, 14.488], [2.342, 10.126, 14.488], [11.709, 10.126, 14.488], [3.122, 4.5, 12.676], [0.0, 13.501, 12.676], [3.122, 11.251, 12.676], [0.0, 6.75, 12.676], [9.367, 6.75, 12.676], [6.245, 15.751, 12.676], [9.367, 13.501, 12.676], [6.245, 9.0, 12.676], [10.928, 9.0, 12.676], [7.806, 4.5, 12.676], [10.928, 15.751, 12.676], [7.806, 11.251, 12.676], [4.684, 6.75, 12.676], [1.561, 2.25, 12.676], [4.684, 13.501, 12.676], [1.561, 9.0, 12.676], [11.709, 6.75, 12.74], [8.586, 15.751, 12.74], [11.709, 13.501, 12.74], [8.586, 9.0, 12.74], [5.464, 4.5, 12.74], [2.342, 13.501, 12.74], [5.464, 11.251, 12.74], [2.342, 6.75, 12.74], [6.245, 5.625, 10.831], [3.122, 1.125, 10.831], [6.245, 12.376, 10.831], [3.122, 7.875, 10.831], [0.0, 3.375, 10.831], [9.367, 16.876, 10.831], [0.0, 10.126, 10.831], [9.367, 10.126, 10.831], [1.561, 5.625, 10.831], [10.928, 5.625, 10.831], [1.561, 12.376, 10.831], [10.928, 12.376, 10.831], [7.806, 7.875, 10.831], [4.684, 3.375, 10.831], [7.806, 14.626, 10.831], [4.684, 10.126, 10.831], [2.342, 3.375, 10.781], [11.709, 16.876, 10.781], [2.342, 10.126, 10.781], [11.709, 10.126, 10.781], [8.586, 5.625, 10.781], [5.464, 14.626, 10.781], [8.586, 12.376, 10.781], [5.464, 7.875, 10.781], [9.367, 6.75, 8.869], [6.245, 2.25, 8.869], [9.367, 13.501, 8.869], [6.245, 9.0, 8.869], [3.122, 4.5, 8.869], [0.0, 13.501, 8.869], [3.122, 11.251, 8.869], [0.0, 6.75, 8.869], [4.684, 6.75, 8.869], [1.561, 2.25, 8.869], [4.684, 13.501, 8.869], [1.561, 9.0, 8.869], [10.928, 9.0, 8.869], [7.806, 4.5, 8.869], [10.928, 15.751, 8.869], [7.806, 11.251, 8.869], [5.464, 4.5, 9.013], [2.342, 13.501, 9.013], [5.464, 11.251, 9.013], [2.342, 6.75, 9.013], [11.709, 6.75, 9.013], [8.586, 15.751, 9.013], [11.709, 13.501, 9.013], [8.586, 9.0, 9.013], [0.0, 3.375, 7.0], [9.367, 16.876, 7.0], [0.0, 10.126, 7.0], [9.367, 10.126, 7.0], [6.245, 5.625, 7.0], [3.122, 14.626, 7.0], [6.245, 12.376, 7.0], [3.122, 7.875, 7.0], [7.806, 7.875, 7.0], [4.684, 3.375, 7.0], [7.806, 14.626, 7.0], [4.684, 10.126, 7.0], [1.561, 5.625, 7.0], [10.928, 5.625, 7.0], [1.561, 12.376, 7.0], [10.928, 12.376, 7.0], [8.586, 5.625, 7.093], [5.464, 14.626, 7.093], [8.586, 12.376, 7.093], [5.464, 7.875, 7.093], [2.342, 3.375, 7.093], [11.709, 16.876, 7.093], [2.342, 10.126, 7.093], [11.709, 10.126, 7.093]]}, "structure_after_dft": {"cell_A": [[12.489, 4.5, 0.0], [0.0, 13.501, 0.0], [0.0, 0.0, 29.511]], "symbols": ["Sn", "Sn", "Se", "Se", "Sn", "Sn", "Se", "Se", "Sn", "Sn", "Se", "Se", "Sn", "Sn", "Se", "Se", "Sn", "Sn", "Se", "Se", "Sn", "Sn", "Se", "Se", "Sn", "Sn", "Se", "Se", "Sn", "Sn", "Se", "Se", "Sn", "Sn", "Se", "Se", "Si", "Si", "Si", "Si", "Si", "Si", "Si", "Si", "Si", "Si", "Si", "Si", "Si", "Si", "Si", "Si", "Ni", "Ni", "Ni", "Ni", "Ni", "Ni", "Ni", "Ni", "Si", "Si", "Si", "Si", "Si", "Si", "Si", "Si", "Si", "Si", "Si", "Si", "Si", "Si", "Si", "Si", "Ni", "Ni", "Ni", "Ni", "Ni", "Ni", "Ni", "Ni", "Si", "Si", "Si", "Si", "Si", "Si", "Si", "Si", "Si", "Si", "Si", "Si", "Si", "Si", "Si", "Si", "Ni", "Ni", "Ni", "Ni", "Ni", "Ni", "Ni", "Ni", "Si", "Si", "Si", "Si", "Si", "Si", "Si", "Si", "Si", "Si", "Si", "Si", "Si", "Si", "Si", "Si", "Ni", "Ni", "Ni", "Ni", "Ni", "Ni", "Ni", "Ni", "Si", "Si", "Si", "Si", "Si", "Si", "Si", "Si", "Si", "Si", "Si", "Si", "Si", "Si", "Si", "Si", "Ni", "Ni", "Ni", "Ni", "Ni", "Ni", "Ni", "Ni", "Si", "Si", "Si", "Si", "Si", "Si", "Si", "Si", "Si", "Si", "Si", "Si", "Si", "Si", "Si", "Si", "Ni", "Ni", "Ni", "Ni", "Ni", "Ni", "Ni", "Ni"], "positions_A": [[9.985, 15.604, 19.335], [12.238, 17.7, 22.392], [10.149, 15.87, 22.083], [12.258, 18.089, 19.69], [10.234, 19.958, 19.356], [12.24, 22.321, 22.326], [10.133, 20.463, 22.05], [12.291, 22.564, 19.611], [10.175, 24.478, 19.058], [12.164, 26.723, 21.997], [10.129, 24.845, 21.858], [12.112, 27.162, 19.249], [14.299, 20.073, 19.477], [16.384, 22.258, 22.385], [14.315, 20.396, 22.203], [16.434, 22.457, 19.654], [14.426, 24.302, 19.103], [16.353, 26.754, 22.278], [14.27, 24.918, 21.769], [16.314, 27.069, 19.6], [14.271, 29.027, 19.268], [16.389, 31.198, 22.279], [14.3, 29.365, 22.073], [16.371, 31.682, 19.585], [18.461, 20.033, 19.45], [20.576, 22.252, 22.404], [18.477, 20.422, 22.192], [20.593, 22.596, 19.69], [18.509, 24.481, 19.346], [20.54, 26.796, 22.079], [18.47, 24.911, 22.065], [20.503, 27.047, 19.278], [18.298, 28.867, 19.084], [20.54, 31.157, 22.277], [18.443, 29.353, 21.786], [20.504, 31.648, 19.627], [9.305, 6.701, 16.485], [6.217, 2.213, 16.531], [9.321, 13.448, 16.487], [6.184, 8.945, 16.464], [3.084, 4.441, 16.492], [-0.037, -0.047, 16.524], [3.091, 11.221, 16.503], [-0.077, 6.716, 16.476], [4.722, 6.804, 16.52], [1.598, 2.298, 16.537], [4.73, 13.542, 16.505], [1.616, 9.027, 16.473], [10.966, 9.033, 16.49], [7.847, 4.54, 16.527], [10.996, 15.822, 16.472], [7.887, 11.314, 16.48], [5.462, 4.509, 16.45], [2.348, 13.499, 16.449], [5.489, 11.252, 16.52], [2.316, 6.734, 16.529], [11.695, 6.749, 16.454], [8.609, 15.747, 16.46], [11.709, 13.512, 16.51], [8.572, 9.0, 16.513], [0.0, 3.375, 14.667], [9.367, 3.375, 14.667], [0.0, 10.126, 14.667], [9.367, 10.126, 14.667], [6.245, 5.625, 14.667], [3.122, 1.125, 14.667], [6.245, 12.376, 14.667], [3.122, 7.875, 14.667], [7.806, 7.875, 14.667], [4.684, 3.375, 14.667], [7.806, 14.626, 14.667], [4.684, 10.126, 14.667], [1.561, 5.625, 14.667], [10.928, 5.625, 14.667], [1.561, 12.376, 14.667], [10.928, 12.376, 14.667], [8.586, 5.625, 14.502], [5.464, 14.626, 14.502], [8.586, 12.376, 14.502], [5.464, 7.875, 14.502], [2.342, 3.375, 14.502], [11.709, 16.876, 14.502], [2.342, 10.126, 14.502], [11.709, 10.126, 14.502], [3.122, 4.5, 12.69], [0.0, 13.501, 12.69], [3.122, 11.251, 12.69], [0.0, 6.75, 12.69], [9.367, 6.75, 12.69], [6.245, 15.751, 12.69], [9.367, 13.501, 12.69], [6.245, 9.0, 12.69], [10.928, 9.0, 12.69], [7.806, 4.5, 12.69], [10.928, 15.751, 12.69], [7.806, 11.251, 12.69], [4.684, 6.75, 12.69], [1.561, 2.25, 12.69], [4.684, 13.501, 12.69], [1.561, 9.0, 12.69], [11.709, 6.75, 12.765], [8.586, 15.751, 12.765], [11.709, 13.501, 12.765], [8.586, 9.0, 12.765], [5.464, 4.5, 12.765], [2.342, 13.501, 12.765], [5.464, 11.251, 12.765], [2.342, 6.75, 12.765], [6.245, 5.625, 10.859], [3.122, 1.125, 10.859], [6.245, 12.376, 10.859], [3.122, 7.875, 10.859], [0.0, 3.375, 10.859], [9.367, 16.876, 10.859], [0.0, 10.126, 10.859], [9.367, 10.126, 10.859], [1.561, 5.625, 10.859], [10.928, 5.625, 10.859], [1.561, 12.376, 10.859], [10.928, 12.376, 10.859], [7.806, 7.875, 10.859], [4.684, 3.375, 10.859], [7.806, 14.626, 10.859], [4.684, 10.126, 10.859], [2.342, 3.375, 10.789], [11.709, 16.876, 10.789], [2.342, 10.126, 10.789], [11.709, 10.126, 10.789], [8.586, 5.625, 10.789], [5.464, 14.626, 10.789], [8.586, 12.376, 10.789], [5.464, 7.875, 10.789], [9.367, 6.75, 8.891], [6.245, 2.25, 8.891], [9.367, 13.501, 8.891], [6.245, 9.0, 8.891], [3.122, 4.5, 8.891], [0.0, 13.501, 8.891], [3.122, 11.251, 8.891], [0.0, 6.75, 8.891], [4.684, 6.75, 8.891], [1.561, 2.25, 8.891], [4.684, 13.501, 8.891], [1.561, 9.0, 8.891], [10.928, 9.0, 8.891], [7.806, 4.5, 8.891], [10.928, 15.751, 8.891], [7.806, 11.251, 8.891], [5.464, 4.5, 9.043], [2.342, 13.501, 9.043], [5.464, 11.251, 9.043], [2.342, 6.75, 9.043], [11.709, 6.75, 9.043], [8.586, 15.751, 9.043], [11.709, 13.501, 9.043], [8.586, 9.0, 9.043], [0.0, 3.375, 7.058], [9.367, 16.876, 7.058], [0.0, 10.126, 7.058], [9.367, 10.126, 7.058], [6.245, 5.625, 7.058], [3.122, 14.626, 7.058], [6.245, 12.376, 7.058], [3.122, 7.875, 7.058], [7.806, 7.875, 7.058], [4.684, 3.375, 7.058], [7.806, 14.626, 7.058], [4.684, 10.126, 7.058], [1.561, 5.625, 7.058], [10.928, 5.625, 7.058], [1.561, 12.376, 7.058], [10.928, 12.376, 7.058], [8.586, 5.625, 7.112], [5.464, 14.626, 7.112], [8.586, 12.376, 7.112], [5.464, 7.875, 7.112], [2.342, 3.375, 7.112], [11.709, 16.876, 7.112], [2.342, 10.126, 7.112], [11.709, 10.126, 7.112]]}}], "notes_on_the_results": {"known_limit": "For monolayer SnSe on NiSi₂(110), the barriers depend on where in the sheet its HSE06 edges are lined up. If r²SCAN+rVV10's potential is read at the face that is away from the contact, in place of the innermost atoms, the electron barrier is about 0.13 eV higher, and the hole barrier as much lower, which is 8% of the sheet's gap. Which reading is the better is untested here, so that is an uncertainty, and not a correction. Both come from the same runs of our DFT code, and differ because the contact doesn't shift the potential evenly through the sheet.", "notes": ["some of the sheet's atoms lie about a bond's length from the contact's, so mixed states may lie in its gap"]}, "run_times": ["starting structure from the learned potential PET-MAD, 2 runs (156 to 180 atoms): 109 to 138 s each on 16 vCPUs (AMD EPYC).", "r²SCAN+rVV10 relaxation in our DFT code, 2 runs (156 to 180 atoms): 821 to 1,112 s each on 60 vCPUs (Intel Xeon).", "r²SCAN+rVV10 single point in our DFT code, 2 runs (156 to 180 atoms): 201 to 323 s each on 60 vCPUs (AMD EPYC, Intel Xeon).", "r²SCAN+rVV10 single points on the whole and its two parts in our DFT code, 2 runs (156 to 180 atoms): 320 to 464 s each on 60 vCPUs (AMD EPYC, Intel Xeon)."]}